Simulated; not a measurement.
{"formula": "Hf3ZrSi4", "space_group": "Pm", "property": "plasma frequency and Fermi velocity", "method": {"name": "r²SCAN", "program": "The DFT code and BoltzTraP2 26.3.1", "known_error": "In our tests on 28 metals, its plasma frequencies missed the measured ones by 13% in the median and were mostly too high, most of all in the magnets Fe and FeSn, at 1.7 and 2.6 times the measured."}, "notes": ["BoltzTraP2 interpolated the bands from 3048 irreducible k-points. The sums over the Fermi surface are at 300 K, without spin–orbit coupling. The plasma frequency is Drude's, unscreened. All electrons are taken to have one mean free path λ, which isn't calculated. Correlations that make electrons heavier are left out."], "structure": {"cell": {"a": 5.249, "b": 3.778, "c": 6.902, "beta": 90.12}, "sites": [["Hf", "1a", 0, 0, 0], ["Hf", "1a", 0.2487, 0, 0.4987], ["Hf", "1b", 0.4992, 0.5, 0.1485], ["Zr", "1b", 0.748, 0.5, 0.6481], ["Si", "1a", 0.5118, 0, 0.8684], ["Si", "1a", 0.7352, 0, 0.365], ["Si", "1b", 0.0135, 0.5, 0.28], ["Si", "1b", 0.2353, 0.5, 0.7816]], "relaxed_in": "r²SCAN", "starting_structure": "a calculated one from the Open Quantum Materials Database"}, "values": {"plasma_frequency_eV": 2.86, "rms_fermi_velocity_1e5_m_per_s": 5.23, "resistivity_times_mean_free_path_1e-16_ohm_m2": 32.6, "lowest_plasma_frequency_eV": 2.78, "highest_plasma_frequency_eV": 2.94, "resistivity_times_mean_free_path_along_best_axis_1e-16_ohm_m2": 30.0, "resistivity_times_mean_free_path_along_worst_axis_1e-16_ohm_m2": 35.6}, "ground_state": {"method": "r²SCAN", "program": "dft", "energy_above_hull_meV_per_atom": 1, "magnetic_order": "none"}, "notes_on_the_results": {"notes": ["The plasma frequency is 2.94 eV along b, 2.85 at 8° from c and 2.78 at 8° from the normal to the bc plane, with a root mean square of 2.86. On their own k-mesh, these sums have 0.19 states per eV and atom at the Fermi level.", "The resistivity times λ is 30.0 × 10⁻¹⁶ Ω m² along b, 32.7 at 2° from c and 35.6 at 2° from the normal to the bc plane, with a harmonic mean of 32.6."]}, "run_times": {"this_property": ["r²SCAN single point with band energies, 8 runs (8 atoms, 320 k-points): from 12 s (bands at 155 k-points) to 33 s (bands at 1,524 k-points) on 16 vCPUs (AMD EPYC), summing to 3.0 min.", "BoltzTraP2, band interpolation and Boltzmann transport, 4 runs (8 atoms): from 5 s (4 bands, 155 irreducible k-points) to 57 s (5 bands, 3,048 irreducible k-points) on 4 vCPUs (AMD EPYC), summing to 74 s.", "Together these used 53 vCPU-minutes."]}}